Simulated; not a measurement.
{"formula": "CaV2(PO4)3", "space_group": "C2", "property": "Bader charges", "method": {"name": "r²SCAN+U (U = 1 eV on V), with Bader's analysis of the density", "program": "our DFT code", "known_error": "In our tests on over 100 crystals, our DFT code's and VASP's mean charges of an element differed by 0.01 e in the median, and by about 0.3 e at most, in perchlorates, where our DFT code's match a calculation with all the electrons."}, "notes": ["Sites are numbered by element in the order of the structure's list, and are given only where an element's atoms differ by 0.05 e or more.", "A Bader charge is not an oxidation state: in a salt it's usually smaller, and in an alloy it also counts how the atoms share the space.", "Our own script averages the atoms' charges, and gives any maximum of the density on a bond between two like atoms of a non-metal or metalloid to those atoms.", "The remaining notes are on the crystal's structure and ground state.", "In our tests on oxides, the gap in r²SCAN with a U missed measured ones by 0.5 eV on average, and was about as often too wide as too narrow.", "r²SCAN+U can choose the wrong magnetic order, or give one to a crystal that really has none.", "With a U, an order of the d orbitals can distort a crystal far more than it really does."], "values": {"mean_charges_e": {"Ca": 1.69, "V": 2.21, "P": 3.9, "O": -1.49}, "charges_of_unlike_sites_e": {"V1": 2.33, "V2": 2.1, "O1": -1.43, "O2": -1.5, "O3": -1.43, "O4": -1.5, "O5": -1.48, "O6": -1.53, "O7": -1.52, "O8": -1.44, "O9": -1.52, "O10": -1.48, "O11": -1.52, "O12": -1.48}, "mean_basin_volumes_Å3": {"Ca": 13.1, "V": 7.3, "P": 2.8, "O": 15.7}}, "structure": {"cell": {"a": 14.792, "b": 8.54, "c": 8.753, "beta": 124.6}, "sites": [["Ca", "4c", 0.249, 0, 0.2469], ["V", "4c", 0.1037, 0.0015, 0.8116], ["V", "4c", 0.1049, 0.5007, 0.3164], ["P", "2a", 0, 0.2118, 0], ["P", "2b", 0, 0.2881, 0.5], ["P", "4c", 0.1443, 0.6463, 0.9991], ["P", "4c", 0.1436, 0.8577, 0.5003], ["O", "4c", 0.0363, 0.9115, 0.3215], ["O", "4c", 0.0445, 0.5808, 0.8207], ["O", "4c", 0.0605, 0.1876, 0.6772], ["O", "4c", 0.0698, 0.3068, 0.1765], ["O", "4c", 0.0808, 0.1029, 0.9908], ["O", "4c", 0.0879, 0.3878, 0.5076], ["O", "4c", 0.1479, 0.619, 0.1728], ["O", "4c", 0.1502, 0.9043, 0.6757], ["O", "4c", 0.1531, 0.6793, 0.505], ["O", "4c", 0.1542, 0.8264, 0.9872], ["O", "4c", 0.2361, 0.9351, 0.4978], ["O", "4c", 0.2448, 0.5751, 0.011]], "relaxed_in": "r²SCAN+U (U = 1 eV on V)", "starting_structure": "a guess, made by putting other elements into another crystal's structure, and relaxing or resizing it with learned potentials"}, "ground_state": {"method": "r²SCAN+U", "program": "our DFT code", "energy_above_hull_meV_per_atom": 1, "magnetic_order": "antiferromagnetic"}, "notes_on_the_results": {"notes": ["The remaining notes are on the crystal's structure and ground state.", "The crystal's structure is within 0.1 Å of space group R32.", "The crystal's relaxation began in space group R-3c with 36 atoms in the primitive cell, and didn't keep that symmetry."]}, "run_times": {"this_property": ["Our DFT code, r²SCAN+U single point with Bader charges (72 atoms, 60 k-points, spin-polarised): 4.8 min on 16 vCPUs (AMD EPYC)."]}}